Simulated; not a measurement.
{"formula": "Zn4InSe5", "space_group": "R3m", "property": "plasma frequency and Fermi velocity", "method": {"name": "r²SCAN+rVV10", "program": "The DFT code and BoltzTraP2 26.3.1", "known_error": "In our tests on 28 metals, its plasma frequencies missed the measured ones by 13% in the median and were mostly too high, most of all in the magnets Fe and FeSn, at 1.7 and 2.6 times the measured."}, "notes": ["BoltzTraP2 interpolated the bands from 306 irreducible k-points. The sums over the Fermi surface are at 300 K, without spin–orbit coupling. The plasma frequency is Drude's, unscreened. All electrons are taken to have one mean free path λ, which isn't calculated. Correlations that make electrons heavier are left out.", "These are the figures of the magnetic order that is given, and can change much with that order."], "caution": "Some of these results are doubtful; see the notes after them.", "structure": {"cell": {"a": 4.016, "c": 52.073}, "sites": [["Zn", "3a", 0, 0, 0], ["Zn", "3a", 0, 0, 0.1866], ["Zn", "3a", 0, 0, 0.3955], ["Zn", "3a", 0, 0, 0.7911], ["In", "3a", 0, 0, 0.5918], ["Se", "3a", 0, 0, 0.1395], ["Se", "3a", 0, 0, 0.3482], ["Se", "3a", 0, 0, 0.5354], ["Se", "3a", 0, 0, 0.7439], ["Se", "3a", 0, 0, 0.9526]], "relaxed_in": "r²SCAN+rVV10", "starting_structure": "a calculated one from the Alexandria database"}, "values": {"plasma_frequency_eV": 0.5, "rms_fermi_velocity_1e5_m_per_s": 1.49, "resistivity_times_mean_free_path_1e-16_ohm_m2": 352, "lowest_plasma_frequency_eV": 0.17, "highest_plasma_frequency_eV": 0.61, "resistivity_times_mean_free_path_along_best_axis_1e-16_ohm_m2": 241, "resistivity_times_mean_free_path_along_worst_axis_1e-16_ohm_m2": null}, "ground_state": {"method": "r²SCAN+rVV10", "program": "dft", "energy_above_hull_meV_per_atom": 109, "magnetic_order": "antiferromagnetic", "kind_of_order_is_decided_in_this_method": false}, "notes_on_the_results": {"notes": ["The plasma frequency is 0.61 eV in the ab plane and 0.17 along c, with a root mean square of 0.50. On their own k-mesh, these sums have 0.11 states per eV and atom at the Fermi level.", "The resistivity times λ is 241 × 10⁻¹⁶ Ω m² in the ab plane and 5000 along c, with a harmonic mean of 352. A product of over 999 isn't given as a value, since it is only rough, and the k-mesh's noise can make it far too low.", "A plasma frequency under 0.2 eV may be mostly the k-mesh's noise.", "In this method it has few carriers, whose number rests on a slight overlap of the bands, so these figures are only rough.", "The remaining notes are on the crystal's structure and ground state.", "The magnetic order is undecided, since the lowest states are too close to rank with confidence. DFT often gives a metal weak moments that the real one lacks, so this one's may not be real."]}, "run_times": {"this_property": ["r²SCAN+rVV10 single point with band energies, 7 runs (20 atoms, 256 k-points, spin-polarised): from 38 s (bands at 21 k-points) to 11 min (bands at 320 k-points) on 16 vCPUs, summing to 26 min.", "BoltzTraP2, band interpolation and Boltzmann transport, 4 runs (20 atoms, 4 bands): from 2 s (21 irreducible k-points) to 3 s (306 irreducible k-points) on 4 vCPUs (Intel Xeon), summing to 9 s.", "Together these used 7.0 vCPU-hours."]}}